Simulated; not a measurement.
{"formula": "MoS2", "space_group": "P6_3/mmc", "property": "a dopant's or impurity's charge states, levels and formation energy", "of": {"defect": "interstitial Pt"}, "series": ["Guests between the atoms in MoS2 (P6_3/mmc)", "Pt between the atoms in different crystals"], "results": {"r²SCAN+rVV10": {"method": {"name": "r²SCAN+rVV10 supercell at one k-point, searched from several starting structures in PBEsol, corrected for its size, and set against HSE06's band edges, with the energies of the states that are stable or nearly so from a larger supercell of 114 atoms at four k-points", "program": "VASP 6.6.1 for the supercells and the alignment of the band edges, and our DFT code for the host's permittivities, gap in HSE06 and competing phases, with our own scripts for the search, the relaxations and the size correction", "known_error": "As it's run here, against 10 measured levels of interstitials (all in Si or Ge), this method was 0.08 eV off on average, or 7% of the gap (18% at worst), where guessing mid-gap is 27% off. Any that it didn't find in the gap (2) count as at its edge. That passed our mark. As it's run here, against 33 measured levels of 4d and 5d metals on a site (21 in Si or Ge), this method was 0.18 eV off on average, or 14% of the gap (35% at worst), and mostly too high, where guessing mid-gap is 26% off. Any that it didn't find in the gap (5) count as at its edge. That passed our mark. The tests of the method as it's run here weren't blind: the calculation, and our rules for which values count, were refined after results on those cases had been seen, though nothing was fitted to them. Formation energies were checked only for 8 interstitial 3d metals in Si, and were 0.43 eV (16%) from measured ones on average, and mostly too low.", "formation_energies": "They are VASP's, all shifted by under 0.01 eV, which is our DFT code's difference from it on single points at a charge of 0, each with its own elements. That is because VASP's PAW files here are lighter."}, "values": {"host_band_gap_in_HSE06_eV": 1.48, "stable_charges": [0], "further_charges_may_be_stable": true, "transition_levels": [], "formation_energy_with_fermi_level_at_valence_band_top_eV": {"+2": 2.49, "+1": 2.02, "0": 1.83, "-1": 4.24}, "formation_energy_with_fermi_level_in_mid_gap_eV": 1.83, "growth_for_these_energies": {"favours_the_defect": "most", "chemical_potentials_from_elements_at_0_K_eV": {"Pt": -0.09}, "in_equilibrium_with": ["solid MoPt₄ (structure by analogy)", "solid PtS from the Materials Project"]}}, "bader_charges": {"method": "Bader's partition of r²SCAN+rVV10's density in our DFT code, on VASP's structures and spins, in units of e. They are usually much smaller than formal charges.", "by_the_cell's_charge": {"0": {"guest": 0.08, "nearest_neighbours": [{"element": "S", "count": 4, "mean_charge": -0.63, "in_the_perfect_crystal": -0.66}]}}}, "second_code": {"method": "Our DFT code repeated the stable states in r²SCAN+rVV10 as single points on VASP's structures and spins, with its own PAW files and its own energies of the elements. It then searched each for a lower electronic state, with the spin free and the atoms held. The structures, the band edges, any change in a larger supercell and any hydrogen-like estimate are taken from the first calculation, so those aren't checked.", "formation_energy_from_the_elements_in_mid_gap": {"VASP_eV": 1.74, "dft_eV": 1.74, "difference_as_percent": 0.0}, "search_by_charge": {"0": "It found no state more than 0.05 eV lower."}}}, "HSE06": {"method": {"name": "HSE06 supercell at one k-point, with the atoms relaxed from where r²SCAN+rVV10 left them after a search in PBEsol, and corrected for its size, with r²SCAN+rVV10's changes of energy in a larger supercell of 114 atoms at four k-points", "program": "Our DFT code, after the semilocal runs in VASP 6.6.1, with our own scripts for the search, the relaxations and the size correction", "known_error": "As it's run here, against 9 measured levels of interstitials (all in Si or Ge), this method was 0.13 eV off on average, or 12% of the gap (28% at worst), where guessing mid-gap is 26% off. Any that it didn't find in the gap (2) count as at its edge. That missed our pass mark, since it lacked over a fifth of the levels. It gave no value for 1 more. As it's run here, against 33 measured levels of 4d and 5d metals on a site (21 in Si or Ge), this method was 0.12 eV off on average, or 10% of the gap (32% at worst), and mostly too high, where guessing mid-gap is 26% off. Any that it didn't find in the gap (6) count as at its edge. That passed our mark. The tests of the method as it's run here weren't blind: the calculation, and our rules for which values count, were refined after results on those cases had been seen, though nothing was fitted to them."}, "values": {"host_band_gap_eV": 1.35, "stable_charges": [0], "transition_levels": []}}, "DD-RSH-CAM": {"method": {"name": "DD-RSH-CAM supercell at one k-point, with the atoms relaxed from where r²SCAN+rVV10 left them after a search in PBEsol, and corrected for its size, with r²SCAN+rVV10's changes of energy in a larger supercell of 114 atoms at four k-points", "program": "Our DFT code, after the semilocal runs in VASP 6.6.1, with our own scripts for the search, the relaxations and the size correction", "known_error": "As it's run here, against 9 measured levels of interstitials (all in Si or Ge), this method was 0.23 eV off on average, or 20% of the gap (54% at worst), and mostly too high, where guessing mid-gap is 26% off. Any that it didn't find in the gap (2) count as at its edge. That missed our pass mark, since it lacked over a fifth of the levels. It gave no value for 1 more. As it's run here, against 31 measured levels of 4d and 5d metals on a site (21 in Si or Ge), this method was 0.17 eV off on average, or 13% of the gap (32% at worst), and mostly too high, where guessing mid-gap is 25% off. Any that it didn't find in the gap (6) count as at its edge. That passed our mark. It gave no value for 2 more. The tests of the method as it's run here weren't blind: the calculation, and our rules for which values count, were refined after results on those cases had been seen, though nothing was fitted to them."}, "values": {"host_band_gap_eV": 1.38, "stable_charges": [0], "further_charges_may_be_stable": true, "transition_levels": []}}}, "agreement": "The functionals r²SCAN+rVV10, HSE06 and DD-RSH-CAM agree that this defect stays neutral, with no donor or acceptor level. Further charges may be stable in r²SCAN+rVV10 and DD-RSH-CAM. These results aren't independent: the hybrids start from r²SCAN+rVV10's structures and spins, or from each other's, and try no other charge, and r²SCAN+rVV10 takes HSE06's band edges.", "formation_energy_from_the_elements_in_mid_gap": {"about": "The guest comes from its element at 0 K, and any atom that it replaces returns to its own, so no compound limits their chemical potentials. The Fermi level is in the middle of HSE06's gap, and each method has its own lowest charge there. The elements have r²SCAN's structures and magnetic orders in each method, but for weak moments and moves worth under 0.05 eV, and any change that r²SCAN found in a larger supercell is added in each. Unless it's noted otherwise, the r²SCAN and rev-vdW-DF2 values are VASP's, shifted by our DFT code's difference from it on single points in r²SCAN. The HSE06 value comes from the same code and supercells as its levels, with no dispersion forces. The rev-vdW-DF2 value comes from single points in VASP on r²SCAN's structures and spins, at each charge within 0.5 eV of the lowest in r²SCAN. HSE06's and rev-vdW-DF2's formation energies haven't been checked against measurements. HSE06's value rests on elemental Pt, and a hybrid is poorly suited to a metal with partly filled d bands.", "r²SCAN+rVV10": {"program": "VASP, shifted towards our DFT code", "charge": 0, "energy_eV": 1.74}, "HSE06": {"program": "our DFT code", "charge": 0, "energy_eV": 1.63, "by_charge_with_fermi_level_at_valence_band_top_eV": {"0": 1.63}}, "rev-vdW-DF2": {"program": "VASP, shifted towards our DFT code", "charge": 0, "energy_eV": 1.82}, "agreement": {"on_the_sign": "they agree", "spread_eV": 0.19, "spread_as_percent_of_the_mean_size": 11}}, "explaining_quantities": {"about": "These are for the first supercell, and the charges that came out stable, except those whose energy is only an estimate. Each functional relaxes from the last one's structure, and stops once it's predicted to gain under 8 meV more (16 in r²SCAN, after its first step), so distances may be a few hundredths of an Å off its own minimum, or still the last one's. One k-point can split bonds that should be equal, by as much as 6% for a soft centre in a narrow gap, and so a splitting of that size doesn't show a real distortion. A guest's move off its site may be false too. Orbitals are Kohn–Sham ones at the supercell's one k-point, which misses the band edges, and count from that functional's own valence-band top with no correction for the cell's charge, so they aren't transition levels. The nearest atoms needn't all be bonded.", "host_band_edges_on_r²SCAN+rVV10's_structure_with_the_mean_potentials_aligned": {"r²SCAN+rVV10": {"valence_band_top_eV": 0.0, "conduction_band_bottom_eV": 1.02}, "HSE06": {"valence_band_top_eV": -0.29, "conduction_band_bottom_eV": 1.19}}, "host_static_permittivity_in_r²SCAN_principal_values": [5.8, 14.8, 14.8], "r²SCAN+rVV10": {"moments_and_shares": "within VASP's atomic spheres", "by_charge": {"0": {"nearest_atoms_Å": {"S": [2.18, 2.31, 2.32, 2.32]}, "largest_move_of_a_host_atom_Å": 0.2, "the_cell's_moment_μB": 0, "highest_filled_orbital": {"eV": -0.07, "percent_on_the_guest": 14}, "lowest_empty_orbital": {"eV": 1.29, "percent_on_the_guest": 1}}}}, "HSE06": {"moments_and_shares": "Hirshfeld's and Voronoi's, in our DFT code", "by_charge": {"0": {"nearest_atoms_Å": {"S": [2.18, 2.31, 2.33, 2.33], "Mo": [2.71]}, "largest_move_of_a_host_atom_Å": 0.17, "the_cell's_moment_μB": 0, "highest_filled_orbital": {"eV": -0.05, "percent_on_the_guest": 13}, "lowest_empty_orbital": {"eV": 1.71, "percent_on_the_guest": 0}}}}, "DD-RSH-CAM": {"moments_and_shares": "Hirshfeld's and Voronoi's, in our DFT code", "by_charge": {"+1": {"is_settled": false, "nearest_atoms_Å": {"S": [2.19, 2.31, 2.32, 2.32], "Mo": [2.73]}, "largest_move_of_a_host_atom_Å": 0.19, "the_cell's_moment_μB": 1, "moment_on_the_guest_μB": 0.18, "highest_filled_orbital": {"eV": -0.22, "percent_on_the_guest": 8}, "lowest_empty_orbital": {"eV": 0.33, "percent_on_the_guest": 14}}, "0": {"nearest_atoms_Å": {"S": [2.18, 2.32, 2.33, 2.33], "Mo": [2.72]}, "largest_move_of_a_host_atom_Å": 0.18, "the_cell's_moment_μB": 0, "highest_filled_orbital": {"eV": -0.06, "percent_on_the_guest": 12}, "lowest_empty_orbital": {"eV": 1.72, "percent_on_the_guest": 0}}}}}, "structure": {"host": {"relaxed_in": "r²SCAN+rVV10", "relaxed_by": "our DFT code", "cell": {"a": 3.173, "c": 12.436}, "sites": [["Mo", "2c", "1/3", "2/3", 0.25], ["S", "4f", "1/3", "2/3", 0.6249]], "starting_structure": "a measured one from the Crystallography Open Database"}, "defect_in_r²SCAN+rVV10": {"supercell_vectors_Å": [[9.52, 0.0, 0.0], [4.76, 8.244, 0.0], [0.0, 0.0, 12.436]], "the_16_nearest_atoms_from_the_guest_by_charge_Å": {"0": [["S", 0.02, 0.01, -2.18], ["S", -1.7, -0.98, 1.21], ["S", 1.73, -0.96, 1.21], ["S", 0.03, 1.98, 1.21], ["Mo", 0.01, 0.01, 2.74], ["S", -3.14, 0.0, -2.05], ["S", -1.57, -2.72, -2.05], ["S", 1.61, -2.72, -2.05], ["S", -1.55, 2.76, -2.04], ["S", 3.18, 0.0, -2.05], ["S", 1.59, 2.76, -2.05], ["S", 0.02, -3.65, 1.24], ["S", -3.16, 1.85, 1.24], ["S", 3.2, 1.85, 1.24], ["Mo", -1.59, -0.92, -3.64], ["Mo", 1.64, -0.92, -3.64]]}}}, "notes": {"on all the methods": ["Charges from +4 to −2 were calculated, in a supercell of 54 atoms whose images lie 9.5 Å apart. There, at one mean-value k-point, away from Γ, VASP relaxed 59 defect structures with PBEsol, and then, with r²SCAN+rVV10, the best at each charge that the defect held. A relaxation stops, often at its first step in the second functional, once it is predicted to gain under 4 meV more in the first or 8 meV in the second (16 after its first step), and that gain is counted. One that runs out of steps may have up to 50 meV left. The size correction (after Kumagai and Oba) uses a static permittivity of 5.8 to 14.8 by axis. That correction takes the crystal as uniform, and served for the search's comparisons of sites, structures and spins in PBEsol and r²SCAN+rVV10, and for relaxation energies. For the formation energies and levels it was then replaced, in each functional and supercell, by a like correction for a Gaussian charge in a stack of dielectric slabs, one for each layer, with 0.7 Å of vacuum between them and the same overall permittivities. That includes a dipole across the nearest gap between layers, whose size was matched to the far atoms' potentials. None of the tests against measurements used the slabs. Of the structures in PBEsol, 36 began from random places, at charges of +2, +1 and 0. Where PBEsol left other forms near the best there, the lowest few were relaxed in r²SCAN+rVV10 too. Last, four in PBEsol began from the best structure of a nearby charge. That stage found no clearly lower state that is counted.", "Only its likeliest places and some random ones were calculated, so a lower one may have been missed.", "A guest that takes a host atom's site, and leaves that atom between the others, can count as this defect too, but the search often misses such forms. The values aren't compared with those of the two as separate defects, which may cost less.", "Only the nearest neighbours are listed, so longer bonds may be left out.", "Every value leaves out spin–orbit coupling, which in r²SCAN+rVV10 hardly changes the host's gap. It is strong in the 5d shell of Pt, so any level or spin that involves that shell is less sure.", "The host was relaxed with its symmetry kept. On a coarser k-mesh that both codes took, VASP's gap with the supercell's PAW files differs from our DFT code's in HSE06 by +0.013 eV (+0.9%), and in DD-RSH-CAM by +0.011 eV (+0.7%).", "DD-RSH-CAM's share of exact exchange comes from the electronic permittivity in r²SCAN, and wasn't made self-consistent. Fitted to the screening in the random-phase approximation on r²SCAN's bands, its inverse range is 1.39 Å⁻¹.", "The search can still miss a lower structure. In 91 settled defects of a random sample, twelve further random starting structures at each charge that they held lowered the least energy at some Fermi level by over 0.1 eV in 11, in r²SCAN's first supercell. The median of those falls was 0.4 eV (17% of the gap), and the largest 1.9 eV. Counting unstable charges too, 27 of 424 states fell by over 0.1 eV. This record's values include no such further random structures.", "To scale any error here, 0.1 eV is 6.8% of this crystal's gap in HSE06. The tests and other runs of ours that the methods' notes cite mostly used earlier builds of the programs."], "on r²SCAN+rVV10": ["Aligned by the mean electrostatic potential, HSE06's valence-band top lies 0.29 eV below r²SCAN+rVV10's, and its conduction-band bottom 0.17 eV above r²SCAN+rVV10's, whose gap is 1.02 eV with the supercell's settings. Unless it is said below, a deep level stays put while those edges move, so its depth changes by that edge's shift.", "With r²SCAN+rVV10, VASP also relaxed the states that are stable or nearly so in a larger supercell, of 114 atoms whose images lie 13.8 Å apart, and corrected them likewise. That changed their energies by +0.05 eV at +1 and +0.04 eV at 0. In that cell they and the perfect crystal were last relaxed with four k-points in place of one, which by itself changed their energies by up to 0.01 eV, except that a state with a trapped or a widely spread carrier kept one, and takes that change from a state without it. The results include those changes, while the structures are the first cell's. Any other charge takes the change of the nearest one that was repeated. Counting from the valence-band top, the first cell alone gave no level in the gap.", "The defect is neutral at every Fermi level, with no level in the gap. No positive state was found to be stable in the gap (though the crossing (+1/0) lies only 0.19 eV inside the valence band).", "At a charge of 0, it has 4 S at 2.18 to 2.32 Å.", "From its element at 0 K, whatever else that would form, it costs 0.09 eV less.", "Each layer's mean position in its plane was held, since in a supercell one defect can make whole layers slide, as it couldn't in a large crystal. Where Pt has a partly filled d or f shell, its levels are less sure, since r²SCAN misplaces such a shell. At a charge of +1 the defect misses being stable only because an empty level with a wide orbital is taken to move with the valence-band top. If that level is really the defect's own, the defect may turn positive in the gap after all.", "These numbers aren't settled, and are only for information. With the Fermi level at the valence-band top, the formation energy came out at 5.96 eV at a charge of −2.", "At a charge of +2, +1 and −1, where it isn't stable, the last carriers may be the band's own, which only so small a cell holds near the defect.", "The chemical potentials rest on energies at 0 K in r²SCAN+rVV10, by our DFT code, of the elements, the host and any competing phases, each relaxed within its symmetry and searched for lower magnetic states in small cells. Those phases were picked from lists of known and predicted crystals by earlier calculations and learned potentials' estimates, so one may have been missed. Unmeasured cells that seem to be only the host with a little of the guest weren't counted.", "The potentials depend on a compound of which our lists have no measured structure. If it isn't really so stable, the defect would usually cost less."], "on HSE06": ["Our DFT code then relaxed the perfect cell and five of the defect's structures in HSE06, on the same lattice but without dispersion forces. The perfect cell's atoms moved by up to 0.02 Å, which gained 0.14 eV, and the defect's structures were given the same moves beforehand. The valence-band top and the gap of 1.35 eV are HSE06's by our DFT code for the crystal's own cell, whose atoms were relaxed likewise, but on a k-mesh and with its symmetry kept. That narrowed the gap by 0.13 eV.", "At each structure's end our DFT code searched for a lower electronic state, with the net spin free. The atoms were held in that search, so it can miss a state that is lower only once they have moved. For the states that count it found none more than 0.03 eV lower.", "With r²SCAN+rVV10, VASP also relaxed the states that are stable or nearly so in a larger supercell, of 114 atoms whose images lie 13.8 Å apart, and corrected them likewise. That changed their energies by +0.05 eV at +1 and +0.04 eV at 0. In that cell they and the perfect crystal were last relaxed with four k-points in place of one, which by itself changed their energies by up to 0.01 eV, except that a state with a trapped or a widely spread carrier kept one, and takes that change from a state without it. HSE06 wasn't run in that cell, and its energies at those charges are given the same changes. Any other charge takes the change of the nearest one that was repeated.", "The defect is neutral at every Fermi level, with no level found in the gap. No positive state was found to be stable in the gap (though the crossing (+1/0) lies only 0.02 eV inside the valence band). No negative state was found to be stable in the gap.", "Counting from the valence-band top, the study from r²SCAN+rVV10's energies, in HSE06's gap of 1.48 eV on r²SCAN's structure, has no level in the gap.", "At a charge of 0, it has 4 S at 2.18 to 2.33 Å.", "The defect's own relaxation in HSE06 gained 0.02 eV at +2, 0.01 eV at +1, 0.01 eV at 0, 0.01 eV at −1 and 0.01 eV at −2.", "Each layer's mean position in its plane was held, since in a supercell one defect can make whole layers slide, as it couldn't in a large crystal. Where Pt has a partly filled d or f shell, its levels are less sure, since its starting structures and spins come from semilocal functionals, and a hybrid too can misplace such a shell."], "on DD-RSH-CAM": ["Our DFT code then relaxed the perfect cell and five of the defect's structures in DD-RSH-CAM, on the same lattice but without dispersion forces. The perfect cell's atoms moved by up to 0.02 Å, which gained 0.14 eV, and the defect's structures were given the same moves beforehand. The valence-band top and the gap of 1.38 eV are DD-RSH-CAM's by our DFT code for the crystal's own cell, whose atoms were relaxed likewise, but on a k-mesh and with its symmetry kept. That narrowed the gap by 0.11 eV. DD-RSH-CAM's share of exact exchange falls from 100% at short range to 8% at long range, which is the inverse of the crystal's electronic permittivity, and is half way between at 0.3 Å. Where a band edge is made of d levels whose shell isn't full, DD-RSH-CAM's gap can be far too wide: by 1 to 3 eV in the monoxides from MnO to NiO (Liu et al., 2020, J. Phys.: Condens. Matter 32, 015502). In our tests it is 0.7 eV too wide in TiO₂, whose shell is empty, and in LiCoO₂, whose cobalt has no moment, it is 6.5 eV where HSE06 gives 4.2.", "A carrier is widely spread in the hybrid. In so small a cell such a hole's exchange with itself and the size correction tend to make its level too deep, and it may really be shallow. The levels beside a charge of +1 aren't settled.", "A charge of +1 isn't counted, since its last carriers are probably the band's own, which only so small a cell holds near the defect.", "At each structure's end our DFT code searched for a lower electronic state, with the net spin free. The atoms were held in that search, so it can miss a state that is lower only once they have moved. For the states that count it found none more than 0.03 eV lower.", "With r²SCAN+rVV10, VASP also relaxed the states that are stable or nearly so in a larger supercell, of 114 atoms whose images lie 13.8 Å apart, and corrected them likewise. That changed their energies by +0.05 eV at +1 and +0.04 eV at 0. In that cell they and the perfect crystal were last relaxed with four k-points in place of one, which by itself changed their energies by up to 0.01 eV, except that a state with a trapped or a widely spread carrier kept one, and takes that change from a state without it. DD-RSH-CAM wasn't run in that cell, and its energies at those charges are given the same changes. Any other charge takes the change of the nearest one that was repeated.", "As the Fermi level rises through the gap, the defect's charge seems to go from +1 to 0. (+1/0) isn't settled, and came out 0.00 eV above the valence-band top and 1.37 eV below the conduction-band bottom. No negative state was found to be stable in the gap.", "Counting from the valence-band top, the study from r²SCAN+rVV10's energies, in HSE06's gap of 1.5 eV, has no level in the gap.", "At a charge of +1, with one unpaired electron and 48% of the atoms' spin on one Pt and five Mo, it has 4 S at 2.19 to 2.32 Å. At a charge of 0, it has 4 S at 2.18 to 2.33 Å.", "The defect's own relaxation in DD-RSH-CAM gained 0.01 eV at +2, 0.01 eV at +1, 0.01 eV at 0, 0.00 eV at −1 and 0.01 eV at −2. At a charge of +1 a carrier has a wide orbital, which in so small a cell gains up to 0.16 eV too much by exchange with itself, so it may be bound that much less.", "Each layer's mean position in its plane was held, since in a supercell one defect can make whole layers slide, as it couldn't in a large crystal. Where Pt has a partly filled d or f shell, its levels are less sure, since its starting structures and spins come from semilocal functionals, and a hybrid too can misplace such a shell."]}, "run_times": ["HSE06 single point, with a search for lower states, in our DFT code (54 atoms): 173 s on 8 vCPUs (AMD EPYC).", "HSE06 relaxation, with a search for lower states, in our DFT code, 6 runs (54 to 55 atoms): 100 to 2,092 s each on 8 vCPUs (AMD EPYC, Intel Xeon).", "HSE06 band edges of the host in our DFT code, 2 runs (6 atoms): 11 to 12 s each on 16 vCPUs (AMD EPYC, Intel Xeon).", "HSE06 relaxation of the host's own cell in our DFT code (6 atoms): 13 s on 8 vCPUs (AMD EPYC).", "DD-RSH-CAM single point, with a search for lower states, in our DFT code (54 atoms): 247 s on 8 vCPUs (AMD EPYC).", "DD-RSH-CAM relaxation, with a search for lower states, in our DFT code, 6 runs (54 to 55 atoms): 138 to 917 s each on 8 vCPUs (AMD EPYC, Intel Xeon).", "DD-RSH-CAM band edges of the host in our DFT code, 2 runs (6 atoms): 12 to 15 s each on 16 vCPUs (AMD EPYC, Intel Xeon).", "DD-RSH-CAM relaxation of the host's own cell in our DFT code (6 atoms): 11 s on 8 vCPUs (AMD EPYC).", "HSE06 single point of a reference in our DFT code (1 atoms): 9 s on 8 vCPUs (AMD EPYC).", "r²SCAN+rVV10 single point, with a search for lower states, in our DFT code, 2 runs (54 to 55 atoms): 71 to 81 s each on 8 vCPUs (AMD EPYC).", "r²SCAN+rVV10 single point of a reference in our DFT code (1 atoms): 4 s on 8 vCPUs (AMD EPYC)."]}